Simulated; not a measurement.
{"material": "amorphous Ge₀.₉Ga₀.₁O₁.₉₅ on monolayer WSe₂", "family": "amorphous insulators on monolayer channels", "design": {"channel": "WSe2", "host": "Ge", "guest": "Ga", "share": 0.1, "nitrogen": 0}, "what": "one periodic stack of amorphous Ge₀.₉Ga₀.₁O₁.₉₅ and monolayer WSe₂, with two interfaces", "formula": "Ga4W12Ge40H8O90Se24", "method": "A stack is periodic, with one perfect trigonal prismatic sheet of 12 formula units between the two faces of a film of the insulator. The film was melted and quenched alone by the learned potential PET-MAD, with every mass set to 25 u, and four hydrogens on each face, which extra anions balance (two H₂O in an oxide). Restraints kept it within 21 Å, the anions apart, and each hydrogen on an anion near its face. That potential, with D3's dispersion, laid the sheet on the film and set the stack's height. Then r²SCAN+rVV10 relaxed its atoms for up to about eight steps at Γ, and r²SCAN at one other k-point lined up the sheet and the film's middle by the potentials at their atoms. The insulator's edges are medians over 6 cells of the glass alone, which PET-MAD quenched and r²SCAN relaxed. They are from PBE0 with 1/ε∞ of exact exchange, in one snapshot of PET-MAD's zero-point and 300 K vibrations. The sheet is cut from the 2H crystal, as r²SCAN+rVV10 relaxes that. Its edges are the free sheet's in HSE06, each moved as spin–orbit coupling moves r²SCAN's. The code is our DFT code, but for the crystal, the spin–orbit shifts and the glass's ε∞, which are VASP's.", "check_against_measurements": {"summary": "This method failed its check, against 20 barriers for holes by photoemission on MoS₂ and WS₂ of one or more layers. A change of insulator was 1.31 eV off (root mean square), where 0.5 was allowed and predicting no change gives 1.28. The values were 1.0 eV off, and the worst, one each of TiO₂ and ZnO, 2.5 eV. Three changes of channel on silica were 0.95 eV off, against 0.57. Six conduction edges by internal photoemission were from 0.4 eV too low to 1.4 eV too high. These figures are from before hydrogen was tethered to the anions in the melt. The channel's gap, which the barrier for electrons subtracts, is unchecked, as are the density, the permittivity and the bonds.", "properties": {}}, "caveats": ["The barriers rest on the dipoles of the film's faces, which the potential and the assumed amount of hydrogen set, and the standard errors leave that out. The potential feels no long-range field, and nothing keeps a film unpolarised. So a stack's barriers are for the film's middle, between faces whose own can differ by 2 eV. An insulator that is grown on a sheet may meet it quite differently, and its screening of the sheet's gap isn't included.", "A stack has a gap if r²SCAN gives it over 0.3 eV at its one k-point. The others are averaged in, and the mean is unsound if they are the majority.", "By our own rule, a cell is partly crystallised if its cations' strongest Bragg peak is over half a perfect crystal's. Glassy ones have 0.15 to 0.4 of it, and some lie between.", "The hybrid's gaps of these glasses can miss those of real films by about 2 eV either way. Silica's is 9.9 eV against a measured 8.9 (Afanas'ev and Stesmans, 2000).", "The quick quench leaves defects in some films, such as molecules of water, or silicon with under four anions."], "this_stack": {"electron_barrier_ev": -0.584, "hole_barrier_ev": 5.448, "r2scan_gap_at_one_k_point_ev": 0.727}, "mean_of_all_stacks": {"electron_barrier_ev": -0.31, "hole_barrier_ev": 5.174, "percent_with_a_gap": 93.75}, "partly_crystallised": false, "strongest_bragg_peak_of_the_cations": 0.221, "closest_pair_across_without_hydrogen": {"atoms": "Se–O", "angstrom": 3.11}, "hydrogens_on_no_anion": 0, "quench_ps": 14.7, "structure_from_learned_potential": {"lattice_angstrom": [[11.424, 0.0, 0.0], [-5.712, 9.894, 0.0], [0.0, 0.0, 27.836]], "sites_fractional": [["W", 0.1564, 0.6341, 0.0523], ["Se", 0.8244, 0.3019, 0.994], ["Se", 0.8233, 0.3012, 0.1131], ["W", 0.3239, 0.9688, 0.0521], ["Se", 0.9889, 0.6345, 0.9933], ["Se", 0.9913, 0.6358, 0.1125], ["W", 0.1572, 0.1354, 0.0535], ["Se", 0.8226, 0.8016, 0.9937], ["Se", 0.8258, 0.8027, 0.1135], ["W", 0.3236, 0.4686, 0.0535], ["Se", 0.9901, 0.1349, 0.9939], ["Se", 0.9909, 0.1354, 0.1136], ["W", 0.4904, 0.8013, 0.0529], ["Se", 0.1569, 0.4671, 0.9932], ["Se", 0.157, 0.4696, 0.1127], ["W", 0.4897, 0.3014, 0.0538], ["Se", 0.1568, 0.9696, 0.9929], ["Se", 0.158, 0.9683, 0.1126], ["W", 0.6577, 0.6367, 0.0546], ["Se", 0.324, 0.302, 0.9939], ["Se", 0.3234, 0.3021, 0.1135], ["W", 0.8244, 0.968, 0.0538], ["Se", 0.4914, 0.6348, 0.9939], ["Se", 0.4902, 0.6362, 0.1136], ["W", 0.6573, 0.1348, 0.0529], ["Se", 0.3242, 0.8014, 0.9926], ["Se", 0.3219, 0.8007, 0.111], ["W", 0.8234, 0.4683, 0.0537], ["Se", 0.4918, 0.1368, 0.993], ["Se", 0.49, 0.1333, 0.1119], ["W", 0.9904, 0.8024, 0.0528], ["Se", 0.6554, 0.4695, 0.9951], ["Se", 0.6572, 0.4687, 0.1138], ["W", 0.9908, 0.3017, 0.0535], ["Se", 0.658, 0.968, 0.9937], ["Se", 0.6564, 0.9677, 0.113], ["Ga", 0.6927, 0.0884, 0.3206], ["O", 0.6767, 0.0462, 0.614], ["O", 0.0658, 0.0292, 0.4493], ["Ge", 0.8168, 0.1944, 0.465], ["O", 0.0064, 0.3905, 0.2208], ["Ge", 0.7054, 0.3563, 0.3388], ["O", 0.7439, 0.3038, 0.584], ["Ge", 0.1138, 0.5401, 0.2515], ["O", 0.9241, 0.7215, 0.4749], ["Ge", 0.1463, 0.5388, 0.6631], ["Ge", 0.0268, 0.8422, 0.7464], ["O", 0.4279, 0.5108, 0.3526], ["O", 0.222, 0.8647, 0.5068], ["O", 0.9089, 0.6801, 0.728], ["O", 0.9454, 0.899, 0.7863], ["Ge", 0.4566, 0.0614, 0.2466], ["O", 0.5973, 0.8869, 0.8228], ["O", 0.7918, 0.4414, 0.8026], ["Ge", 0.9048, 0.6266, 0.2971], ["Ga", 0.3617, 0.037, 0.506], ["O", 0.2349, 0.5184, 0.2833], ["O", 0.2136, 0.4749, 0.3916], ["O", 0.3342, 0.4017, 0.7781], ["Ge", 0.344, 0.4362, 0.4076], ["O", 0.6293, 0.4658, 0.7348], ["O", 0.2142, 0.5678, 0.4961], ["O", 0.8883, 0.8868, 0.3804], ["O", 0.5927, 0.5253, 0.8293], ["Ge", 0.8538, 0.1868, 0.8377], ["Ge", 0.1179, 0.1186, 0.6886], ["O", 0.5593, 0.2692, 0.3749], ["O", 0.6374, 0.3448, 0.282], ["O", 0.7797, 0.9942, 0.3127], ["Ge", 0.6659, 0.1361, 0.5629], ["O", 0.6987, 0.7684, 0.2005], ["O", 0.1389, 0.2795, 0.499], ["O", 0.2061, 0.9467, 0.6076], ["O", 0.632, 0.8078, 0.3877], ["O", 0.4547, 0.547, 0.6874], ["O", 0.3934, 0.9216, 0.2069], ["O", 0.6824, 0.2144, 0.4486], ["O", 0.3222, 0.0295, 0.8494], ["Ge", 0.6343, 0.4229, 0.7938], ["Ge", 0.3424, 0.1947, 0.8248], ["O", 0.9501, 0.3582, 0.8524], ["O", 0.4668, 0.6769, 0.5423], ["O", 0.9326, 0.5789, 0.5785], ["O", 0.4506, 0.9966, 0.7676], ["Ge", 0.2695, 0.8507, 0.6312], ["Ge", 0.8305, 0.6385, 0.6025], ["O", 0.7755, 0.1198, 0.5221], ["O", 0.1148, 0.8236, 0.3975], ["Ge", 0.0251, 0.0758, 0.7881], ["O", 0.0121, 0.1346, 0.7314], ["O", 0.5065, 0.7701, 0.644], ["Ge", 0.0493, 0.939, 0.6037], ["O", 0.788, 0.2628, 0.3403], ["O", 0.7754, 0.4454, 0.9005], ["O", 0.1471, 0.0618, 0.3435], ["O", 0.1476, 0.8205, 0.7782], ["O", 0.8489, 0.0941, 0.4246], ["O", 0.2687, 0.2731, 0.6893], ["O", 0.1817, 0.4712, 0.714], ["Ge", 0.6907, 0.6566, 0.2406], ["O", 0.4338, 0.5373, 0.4572], ["O", 0.1301, 0.0525, 0.2396], ["O", 0.975, 0.4333, 0.6514], ["O", 0.022, 0.383, 0.5608], ["O", 0.6153, 0.9217, 0.7119], ["O", 0.4617, 0.2003, 0.2155], ["O", 0.0265, 0.6341, 0.8621], ["O", 0.9785, 0.1373, 0.8361], ["O", 0.5396, 0.4955, 0.2317], ["Ge", 0.5429, 0.719, 0.7066], ["Ge", 0.3089, 0.9014, 0.8003], ["O", 0.4368, 0.794, 0.4514], ["O", 0.3125, 0.7719, 0.8329], ["O", 0.3776, 0.7406, 0.3468], ["O", 0.6966, 0.7032, 0.3039], ["Ge", 0.444, 0.739, 0.8178], ["O", 0.7468, 0.1059, 0.8866], ["Ge", 0.3075, 0.5638, 0.3394], ["Ge", 0.0883, 0.3992, 0.5034], ["Ge", 0.5421, 0.1372, 0.4113], ["O", 0.5604, 0.0081, 0.3758], ["Ge", 0.2382, 0.1031, 0.2894], ["O", 0.8215, 0.6122, 0.2431], ["O", 0.4171, 0.9664, 0.6633], ["Ga", 0.6143, 0.0015, 0.7723], ["O", 0.9873, 0.8025, 0.3074], ["Ge", 0.4193, 0.4687, 0.8324], ["O", 0.9314, 0.7913, 0.6333], ["O", 0.3468, 0.3138, 0.8658], ["Ge", 0.0488, 0.8938, 0.3603], ["O", 0.7469, 0.6708, 0.5561], ["Ge", 0.7441, 0.6127, 0.7048], ["O", 0.7844, 0.8628, 0.48], ["O", 0.1879, 0.6572, 0.2055], ["O", 0.0591, 0.0832, 0.6298], ["O", 0.5029, 0.0758, 0.546], ["Ge", 0.9141, 0.4202, 0.5922], ["Ge", 0.8898, 0.4717, 0.8544], ["Ge", 0.2047, 0.1854, 0.4732], ["O", 0.0304, 0.5825, 0.2941], ["O", 0.5014, 0.2531, 0.8005], ["Ge", 0.5578, 0.9487, 0.6556], ["O", 0.2955, 0.1544, 0.5144], ["Ge", 0.3094, 0.4269, 0.7168], ["O", 0.3935, 0.0501, 0.44], ["O", 0.7218, 0.5403, 0.6478], ["Ge", 0.8593, 0.7893, 0.5151], ["Ge", 0.3858, 0.6823, 0.5939], ["Ge", 0.4935, 0.8323, 0.3922], ["O", 0.4036, 0.6009, 0.8558], ["O", 0.8096, 0.5311, 0.3473], ["O", 0.956, 0.3573, 0.4632], ["O", 0.4351, 0.6889, 0.7573], ["O", 0.1793, 0.708, 0.6691], ["O", 0.3337, 0.7988, 0.5836], ["O", 0.2556, 0.5348, 0.618], ["O", 0.9926, 0.9294, 0.5453], ["O", 0.6031, 0.0695, 0.2655], ["Ge", 0.4975, 0.3388, 0.2547], ["Ge", 0.3879, 0.6451, 0.4851], ["Ga", 0.1018, 0.8202, 0.4621], ["O", 0.7068, 0.7449, 0.7109], ["O", 0.122, 0.9688, 0.7038], ["O", 0.3356, 0.0219, 0.2921], ["O", 0.2938, 0.2701, 0.4205], ["Ge", 0.894, 0.9736, 0.4372], ["O", 0.3461, 0.2778, 0.2875], ["O", 0.1971, 0.1153, 0.7915], ["O", 0.7692, 0.1556, 0.7831], ["Ge", 0.7406, 0.8431, 0.3386], ["H", 0.2508, 0.7501, 0.2152], ["H", 0.0539, 0.9633, 0.2452], ["H", 0.4629, 0.8969, 0.2051], ["H", 0.9498, 0.319, 0.2427], ["H", 0.6824, 0.0145, 0.8764], ["H", 0.821, 0.5104, 0.9259], ["H", 0.2468, 0.9854, 0.8717], ["H", 0.1094, 0.647, 0.8477]]}, "structure_after_r2scan": {"lattice_angstrom": [[11.424, 0.0, 0.0], [-5.712, 9.894, 0.0], [0.0, 0.0, 27.836]], "sites_fractional": [["W", 0.1926, 0.6146, 0.05], ["Se", 0.8606, 0.2834, 0.9905], ["Se", 0.8597, 0.2806, 0.1108], ["W", 0.3607, 0.9489, 0.0496], ["Se", 0.0251, 0.6135, 0.9904], ["Se", 0.0271, 0.6161, 0.1104], ["W", 0.1929, 0.1156, 0.0502], ["Se", 0.859, 0.7817, 0.9904], ["Se", 0.8619, 0.7835, 0.1111], ["W", 0.3604, 0.449, 0.0504], ["Se", 0.0259, 0.1151, 0.9903], ["Se", 0.0266, 0.1153, 0.1105], ["W", 0.5266, 0.7812, 0.05], ["Se", 0.1934, 0.448, 0.9902], ["Se", 0.1932, 0.4489, 0.1104], ["W", 0.5252, 0.2808, 0.0511], ["Se", 0.1935, 0.9491, 0.9898], ["Se", 0.1937, 0.9484, 0.1098], ["W", 0.6937, 0.6179, 0.0516], ["Se", 0.3602, 0.2819, 0.9907], ["Se", 0.3586, 0.2818, 0.1107], ["W", 0.86, 0.9483, 0.0506], ["Se", 0.5274, 0.6149, 0.9904], ["Se", 0.5257, 0.6161, 0.1111], ["W", 0.6938, 0.1154, 0.0499], ["Se", 0.3598, 0.7812, 0.9897], ["Se", 0.3597, 0.7812, 0.1091], ["W", 0.8608, 0.4484, 0.0513], ["Se", 0.5277, 0.1168, 0.9899], ["Se", 0.527, 0.1141, 0.11], ["W", 0.026, 0.7815, 0.0499], ["Se", 0.6932, 0.4503, 0.9933], ["Se", 0.6927, 0.4486, 0.1114], ["W", 0.0264, 0.2818, 0.0504], ["Se", 0.6933, 0.9479, 0.9904], ["Se", 0.6927, 0.9482, 0.1104], ["Ga", 0.6797, 0.0917, 0.3189], ["O", 0.6676, 0.0491, 0.6151], ["O", 0.0597, 0.0412, 0.4494], ["Ge", 0.8086, 0.2023, 0.4659], ["O", 0.9987, 0.3925, 0.2247], ["Ge", 0.7011, 0.3626, 0.3378], ["O", 0.7364, 0.3079, 0.5858], ["Ge", 0.1132, 0.5447, 0.2519], ["O", 0.9245, 0.7354, 0.4747], ["Ge", 0.1368, 0.5469, 0.6643], ["Ge", 0.0164, 0.8446, 0.7476], ["O", 0.4241, 0.5212, 0.3557], ["O", 0.2157, 0.8743, 0.5074], ["O", 0.8979, 0.6856, 0.7264], ["O", 0.9342, 0.9018, 0.7865], ["Ge", 0.4362, 0.0625, 0.2449], ["O", 0.5844, 0.8852, 0.8252], ["O", 0.7844, 0.4542, 0.7966], ["Ge", 0.9071, 0.6352, 0.2972], ["Ga", 0.3559, 0.0467, 0.5077], ["O", 0.2239, 0.5136, 0.2874], ["O", 0.2099, 0.4818, 0.396], ["O", 0.3123, 0.4025, 0.7799], ["Ge", 0.3423, 0.4452, 0.4103], ["O", 0.6144, 0.467, 0.7325], ["O", 0.2086, 0.5762, 0.4983], ["O", 0.8832, 0.8984, 0.38], ["O", 0.5778, 0.5277, 0.8257], ["Ge", 0.8428, 0.1866, 0.839], ["Ge", 0.1117, 0.1227, 0.6908], ["O", 0.5563, 0.2798, 0.3754], ["O", 0.6334, 0.3486, 0.2812], ["O", 0.768, 0.9983, 0.313], ["Ge", 0.6583, 0.1408, 0.5642], ["O", 0.7158, 0.791, 0.2044], ["O", 0.1312, 0.2875, 0.5001], ["O", 0.2027, 0.9594, 0.6082], ["O", 0.6262, 0.8162, 0.3886], ["O", 0.4407, 0.5523, 0.6893], ["O", 0.369, 0.9243, 0.205], ["O", 0.6733, 0.2211, 0.4505], ["O", 0.3156, 0.0313, 0.8517], ["Ge", 0.6208, 0.4237, 0.7919], ["Ge", 0.3336, 0.1939, 0.8273], ["O", 0.9362, 0.3604, 0.8491], ["O", 0.4598, 0.6867, 0.5442], ["O", 0.9212, 0.5834, 0.5772], ["O", 0.4328, 0.9907, 0.7697], ["Ge", 0.262, 0.8604, 0.6325], ["Ge", 0.8236, 0.6477, 0.6016], ["O", 0.7673, 0.1255, 0.5229], ["O", 0.1162, 0.8451, 0.3966], ["Ge", 0.0182, 0.0787, 0.7903], ["O", 0.0074, 0.1398, 0.7335], ["O", 0.4948, 0.7749, 0.6456], ["Ge", 0.0444, 0.9489, 0.6037], ["O", 0.7763, 0.2625, 0.3415], ["O", 0.7072, 0.3831, 0.8848], ["O", 0.1365, 0.0776, 0.3416], ["O", 0.1328, 0.8178, 0.7801], ["O", 0.8429, 0.1055, 0.4249], ["O", 0.2603, 0.279, 0.6904], ["O", 0.1689, 0.4757, 0.7145], ["Ge", 0.6948, 0.6666, 0.2403], ["O", 0.4296, 0.545, 0.4607], ["O", 0.1233, 0.0962, 0.238], ["O", 0.9653, 0.4445, 0.652], ["O", 0.0151, 0.3904, 0.5619], ["O", 0.602, 0.924, 0.7141], ["O", 0.4541, 0.2079, 0.2147], ["O", 0.9828, 0.6223, 0.868], ["O", 0.9702, 0.1406, 0.8375], ["O", 0.5428, 0.5065, 0.2305], ["Ge", 0.5295, 0.7232, 0.7094], ["Ge", 0.2925, 0.8977, 0.8039], ["O", 0.4328, 0.8026, 0.4533], ["O", 0.2983, 0.7711, 0.8371], ["O", 0.3673, 0.7451, 0.3496], ["O", 0.6911, 0.7045, 0.3058], ["Ge", 0.4299, 0.7385, 0.8212], ["O", 0.7389, 0.1086, 0.8884], ["Ge", 0.2989, 0.5686, 0.3422], ["Ge", 0.0815, 0.4078, 0.5044], ["Ge", 0.5356, 0.1466, 0.4115], ["O", 0.5505, 0.0145, 0.3775], ["Ge", 0.2287, 0.1227, 0.2872], ["O", 0.8204, 0.6153, 0.2441], ["O", 0.4103, 0.9745, 0.6643], ["Ga", 0.5985, 0.0009, 0.7759], ["O", 0.9796, 0.8106, 0.3077], ["Ge", 0.4051, 0.4683, 0.8332], ["O", 0.9294, 0.7984, 0.6324], ["O", 0.3376, 0.3149, 0.8669], ["Ge", 0.0455, 0.9091, 0.3584], ["O", 0.7437, 0.6836, 0.5549], ["Ge", 0.7315, 0.6165, 0.7047], ["O", 0.7813, 0.8744, 0.4796], ["O", 0.1971, 0.6545, 0.2052], ["O", 0.0513, 0.089, 0.6318], ["O", 0.4951, 0.0848, 0.5485], ["Ge", 0.9059, 0.4274, 0.5926], ["Ge", 0.8588, 0.4589, 0.8526], ["Ge", 0.1983, 0.1937, 0.4748], ["O", 0.0427, 0.6061, 0.2936], ["O", 0.4868, 0.2544, 0.7978], ["Ge", 0.5493, 0.9538, 0.6574], ["O", 0.2845, 0.1596, 0.5171], ["Ge", 0.2962, 0.4308, 0.7188], ["O", 0.3883, 0.0646, 0.4419], ["O", 0.7122, 0.5514, 0.6464], ["Ge", 0.8579, 0.8023, 0.5142], ["Ge", 0.376, 0.6901, 0.5953], ["Ge", 0.4873, 0.8398, 0.3934], ["O", 0.3909, 0.5997, 0.8581], ["O", 0.8128, 0.5354, 0.3471], ["O", 0.9473, 0.3659, 0.4652], ["O", 0.4208, 0.6918, 0.7597], ["O", 0.1714, 0.717, 0.6701], ["O", 0.3252, 0.8076, 0.5848], ["O", 0.2447, 0.5427, 0.6189], ["O", 0.9884, 0.9428, 0.5454], ["O", 0.575, 0.0606, 0.2677], ["Ge", 0.497, 0.3489, 0.2531], ["Ge", 0.3825, 0.6537, 0.4867], ["Ga", 0.1018, 0.8367, 0.4606], ["O", 0.6934, 0.7479, 0.7117], ["O", 0.1149, 0.9717, 0.7051], ["O", 0.3091, 0.025, 0.2882], ["O", 0.2941, 0.2796, 0.4236], ["Ge", 0.8882, 0.9845, 0.4358], ["O", 0.3502, 0.294, 0.2887], ["O", 0.1885, 0.1134, 0.7935], ["O", 0.7565, 0.1521, 0.7843], ["Ge", 0.7308, 0.8465, 0.3378], ["H", 0.239, 0.7508, 0.2128], ["H", 0.0411, 0.0093, 0.2383], ["H", 0.4384, 0.901, 0.1991], ["H", 0.9901, 0.3159, 0.2424], ["H", 0.6796, 0.0134, 0.8815], ["H", 0.7108, 0.4073, 0.9186], ["H", 0.2826, 0.002, 0.8843], ["H", 0.0724, 0.6338, 0.8646]]}, "definitions": "The barrier for holes is the channel's valence edge less the insulator's, and that for electrons is the insulator's conduction edge less the channel's. By our own rule, the glass's valence edge passes over one filled level for every 20 anions, which in oxides usually puts it 0.2 to 0.7 eV under the highest, and with nitrogen can put it further. Its conduction edge passes over up to as many empty levels that are spread over fewer than ten atoms.", "run_times": ["r²SCAN and HSE06 on the channel in our DFT code, 2 runs (3 to 12 atoms): 24 to 45 s each on 16 vCPUs (AMD EPYC, Intel Xeon).", "melt, quench and vibrations of the glass with PET-MAD, 6 runs (115 atoms): 2,161 to 2,364 s each on 4 vCPUs (AMD EPYC).", "r²SCAN relaxation of the glass in our DFT code, 6 runs (115 atoms): 174 to 769 s each on 16 vCPUs (AMD EPYC, Intel Xeon).", "levels of the glass in our DFT code, once with HSE06 and twice with dielectric-dependent PBE0, 6 runs (115 atoms): 509 to 985 s each on 16 vCPUs (AMD EPYC, Intel Xeon).", "melt and quench of the film with PET-MAD, 16 runs (142 atoms): 1,406 to 2,376 s each on 4 vCPUs (AMD EPYC, Intel Xeon).", "relaxation of the sheet on the film with PET-MAD and D3, 16 runs (178 atoms): 425 to 786 s each on 4 vCPUs (AMD EPYC).", "r²SCAN+rVV10 relaxation of the stack in our DFT code, 16 runs (178 atoms): 83 to 462 s each on 16 vCPUs (AMD EPYC, Intel Xeon)."]}